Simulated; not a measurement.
{"formula": "Cd4ZnSe5", "space_group": "R3m", "property": "surface energy and band edges", "of": {"face": "(1 1 -2 3)", "terminations": ["Se, with Cd at 0.11 Å, Se at 0.43 Å, Cd at 0.55 Å, Se at 0.86 Å and Zn at 0.95 Å beneath it as cut", "Cd, with Se at 0.11 Å, Cd at 0.43 Å, Se at 0.54 Å and Zn at 0.84 Å beneath it as cut"]}, "method": {"name": "r²SCAN+rVV10 on a slab", "program": "dft"}, "notes": ["The cut breaks 7.0 Cd–Se (2.62 to 2.63 Å) and 1.5 Zn–Se (2.54 Å) bonds per nm², for the two new faces together.", "The slab's two sides differ, so its energy and stress are their means, and any pair of numbers is in the order of the terminations.", "The slab is bare and stoichiometric. A learned potential (PET-OMat) chose its cut."], "caution": "Some of these results are doubtful; see the notes after them.", "values": {"mean_surface_energy_J_per_m2": null, "ionisation_energy_eV": null, "electron_affinity_eV": null}, "structure": {"cell": {"a": 4.24, "c": 52.336}, "sites": [["Cd", "3a", 0, 0, 0], ["Cd", "3a", 0, 0, 0.1965], ["Cd", "3a", 0, 0, 0.4018], ["Cd", "3a", 0, 0, 0.5983], ["Zn", "3a", 0, 0, 0.7986], ["Se", "3a", 0, 0, 0.0503], ["Se", "3a", 0, 0, 0.2468], ["Se", "3a", 0, 0, 0.4523], ["Se", "3a", 0, 0, 0.6485], ["Se", "3a", 0, 0, 0.8452]], "relaxed_in": "r²SCAN+rVV10", "starting_structure": "a calculated one from the Alexandria database", "slab": {"atoms": 80, "thickness_A": 16.8, "surface_cell": {"a": 7.34, "b": 17.62, "gamma": 94.0}}}, "ground_state": {"method": "r²SCAN+rVV10", "program": "dft", "energy_above_hull_meV_per_atom": 18, "magnetic_order": "none"}, "notes_on_the_results": {"notes": ["As cut, the slab has an electric field inside, from a polar cut or from charge that passes between its sides, and it wasn't relaxed. Another termination of this face needn't have one. Such a field tilts a slab's levels, and makes its energy depend on its thickness. So its figures are unreliable, and none is given as a value.", "The remaining notes are on the crystal's structure and ground state.", "At its size, the gap in r²SCAN+rVV10 is typically 20 to 40% too narrow, by our tests, and can be under half the real one."], "on_the_method": {"known_error": "None applies, since it gives no value."}}, "run_times": {"this_property": ["The learned potential PET-OMat, first guess at the structure, which DFT may not use (10 atoms): 14 s on 4 vCPUs (AMD EPYC).", "The learned potential PET-OMat, screening and relaxations of candidate slabs, 4 runs (at most 128 atoms): from 41 s (1 face) to 3.5 min (14 faces) on 16 vCPUs, summing to 7.5 min.", "r²SCAN+rVV10 relaxation in a fixed cell, 4 runs (cell with vacuum): from 35 s (50 atoms, 3 k-points, 4 steps) to 2.5 min (80 atoms, 4 k-points, 5 steps) on 16 vCPUs (AMD EPYC), summing to 5.4 min.", "r²SCAN+rVV10 single point, 6 runs: from 20 s (10 atoms, 72 k-points) to 5.5 min (50 atoms, 5 k-points, cell with vacuum) on 4 vCPUs, summing to 9.7 min.", "r²SCAN+rVV10 single point, 15 runs: from 14 s (50 atoms, 2 k-points, cell with vacuum) to 10 min (80 atoms, 32 k-points, cell with vacuum) on 16 vCPUs (AMD EPYC), summing to 45 min.", "r²SCAN+rVV10 single point with band energies, 2 runs (80 atoms, cell with vacuum): 5.2 min (5 k-points, bands at 15 k-points) and 6.5 min (6 k-points, bands at 17 k-points) on 16 vCPUs (AMD EPYC).", "r²SCAN+rVV10 single point with band energies, 2 runs (10 atoms, bands at 1 k-point): 6 s (25 k-points) and 9 s (64 k-points) on 4 vCPUs (AMD EPYC).", "HSE06 single point (10 atoms, 64 k-points): 36 s on 16 vCPUs (AMD EPYC).", "HSE06 single point, 2 runs (50 atoms, cell with vacuum): 39 min (2 k-points) and 66 min (3 k-points) on 16 vCPUs (AMD EPYC).", "Together these used 47 vCPU-hours.", "These runs were for 6 cuts of its faces together."]}}